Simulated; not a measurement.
{"material": "amorphous In₀.₆Zn₀.₄O₁.₃ on GaN", "family": "amorphous insulators on GaN and silicon carbide", "design": {"channel": "GaN", "host": "In", "guest": "Zn", "share": 0.4, "nitrogen": 0}, "what": "one cell of amorphous In₀.₆Zn₀.₄O₁.₃", "formula": "In32Zn21O69", "method": "Quenched from the melt with the learned potential PET-MAD, which also gave the vibrations, and relaxed with its cell in r²SCAN (our DFT code). The gap with vibrations is from one snapshot, so its difference from the gap at rest is noisy. A gap is at Γ. It passes over one filled level for every 20 anions, and up to as many empty ones that are spread over fewer than ten atoms. The optical permittivity is from r²SCAN in VASP.", "check_against_measurements": {"summary": "Barriers for holes were compared with 18 photoemission values from three groups, mostly of simple oxides on GaN. A change of insulator within one group's values was 0.63 eV off, against 1.03 eV for predicting no change, but among the metal oxides alone it was hardly better than predicting no change. Barriers for electrons failed the same check (1.6 eV off, no better than no change), and oxynitrides, the interface's own dipole and the other properties are unchecked.", "properties": {"barrier for holes": {"bar": "missed, with an error in a change of 0.63 eV, where 0.5 was allowed and predicting no change gives 1.03", "least_change_taken_as_resolved": "0.65 eV"}}, "failed": {"barrier for electrons": "an error in a change of 1.63 eV, against a bar of 0.50 and 1.60 for predicting no change"}}, "known_limit": "Against 12 measured cases on GaN and SiC, ten of this method's conduction edges were within about 0.8 eV, as often high as low. MgO's was about 3 eV too low, and that of an oxide of Al and Ti 1.5 eV too high. So a change in the barrier for electrons between insulators was no better than predicting none.", "caveats": ["By our own rule, a cell is partly crystallised if its cations' strongest Bragg peak is over half a perfect crystal's. Glassy ones have 0.15 to 0.4 of it, and some lie between.", "The hybrid's gaps of these glasses can miss those of real films by about 2 eV either way. Silica's is 9.9 eV against a measured 8.9 (Afanas'ev and Stesmans, 2000), and MgO's barriers on GaN are 2.3 eV for holes and 0.1 for electrons, against a measured 1.2 and 2.8 (Supardan and colleagues, 2019)."], "quench_ps": 14.1, "partly_crystallised": false, "density_g_cm3": 6.306, "optical_permittivity_zz": 4.518, "gap_ev": {"r2scan": 1.019, "hse06": 2.081, "dielectric_dependent_pbe0": 2.535, "dielectric_dependent_pbe0_with_vibrations": 2.348}, "cations": {"In": {"anions_around": 5.438, "median_bond_angstrom": 2.162}, "Zn": {"anions_around": 4.19, "median_bond_angstrom": 2.008}}, "largest_force_left_ev_angstrom": 0.043, "structure_from_learned_potential": {"lattice_angstrom": [[11.806, 0.0, 0.0], [0.0, 11.806, 0.0], [0.0, 0.0, 11.806]], "sites_fractional": [["In", 0.8144, 0.3862, 0.3322], ["O", 0.7064, 0.7331, 0.1769], ["O", 0.2158, 0.6326, 0.5602], ["O", 0.6848, 0.2151, 0.0287], ["Zn", 0.0528, 0.7432, 0.0754], ["In", 0.6428, 0.6972, 0.7187], ["O", 0.0696, 0.8962, 0.5521], ["Zn", 0.9615, 0.6557, 0.3325], ["In", 0.2112, 0.8119, 0.6079], ["In", 0.801, 0.6928, 0.034], ["Zn", 0.977, 0.9524, 0.9649], ["O", 0.4703, 0.3311, 0.1803], ["O", 0.9772, 0.592, 0.774], ["O", 0.5019, 0.6243, 0.3134], ["Zn", 0.1219, 0.4229, 0.3239], ["In", 0.7858, 0.384, 0.6131], ["In", 0.9738, 0.4903, 0.1229], ["O", 0.446, 0.106, 0.6738], ["In", 0.4334, 0.4788, 0.2592], ["Zn", 0.0402, 0.2622, 0.7457], ["O", 0.4432, 0.9411, 0.8691], ["Zn", 0.2642, 0.1227, 0.6543], ["O", 0.9281, 0.8213, 0.3432], ["O", 0.4815, 0.2916, 0.8344], ["O", 0.6881, 0.084, 0.802], ["Zn", 0.0108, 0.9487, 0.2759], ["O", 0.7665, 0.4891, 0.4737], ["Zn", 0.1767, 0.9869, 0.1023], ["O", 0.1157, 0.3843, 0.1622], ["O", 0.7251, 0.5365, 0.7299], ["Zn", 0.5578, 0.0, 0.3655], ["O", 0.4638, 0.5348, 0.8169], ["O", 0.2128, 0.7575, 0.9745], ["In", 0.3038, 0.3725, 0.4844], ["O", 0.3015, 0.1942, 0.5056], ["O", 0.3458, 0.7633, 0.7352], ["O", 0.1704, 0.994, 0.3222], ["O", 0.6312, 0.3171, 0.6452], ["O", 0.1014, 0.2468, 0.3512], ["In", 0.169, 0.1855, 0.9407], ["Zn", 0.9324, 0.8299, 0.5067], ["O", 0.9667, 0.6548, 0.5078], ["O", 0.7109, 0.9808, 0.2923], ["Zn", 0.5612, 0.8561, 0.9415], ["In", 0.515, 0.1109, 0.8361], ["In", 0.5079, 0.599, 0.9732], ["Zn", 0.7992, 0.64, 0.5226], ["In", 0.7279, 0.3801, 0.0765], ["In", 0.1362, 0.6311, 0.8641], ["Zn", 0.6679, 0.6088, 0.2939], ["O", 0.6974, 0.7234, 0.4155], ["O", 0.6923, 0.4648, 0.2297], ["O", 0.3846, 0.4116, 0.6322], ["O", 0.9366, 0.6618, 0.1624], ["In", 0.7499, 0.0819, 0.1433], ["O", 0.1044, 0.5697, 0.0244], ["O", 0.2134, 0.2317, 0.7719], ["In", 0.4448, 0.0292, 0.108], ["In", 0.9377, 0.7751, 0.7671], ["O", 0.3661, 0.5467, 0.096], ["O", 0.2795, 0.4883, 0.3471], ["O", 0.8399, 0.9947, 0.5376], ["O", 0.1469, 0.002, 0.9279], ["In", 0.7437, 0.961, 0.6843], ["In", 0.8143, 0.1802, 0.8954], ["O", 0.9624, 0.3825, 0.6523], ["In", 0.6072, 0.4113, 0.7951], ["In", 0.4554, 0.3106, 0.0113], ["O", 0.8861, 0.3339, 0.1581], ["O", 0.341, 0.7999, 0.4742], ["O", 0.0419, 0.8988, 0.1204], ["O", 0.8315, 0.5174, 0.0002], ["Zn", 0.9943, 0.0117, 0.6389], ["O", 0.1589, 0.1489, 0.111], ["Zn", 0.7709, 0.8291, 0.3049], ["O", 0.8485, 0.2669, 0.4678], ["In", 0.3193, 0.3728, 0.7916], ["In", 0.3068, 0.886, 0.3224], ["O", 0.6046, 0.1246, 0.4579], ["Zn", 0.4377, 0.9157, 0.6944], ["Zn", 0.2241, 0.4582, 0.0666], ["O", 0.9274, 0.7811, 0.9465], ["O", 0.2125, 0.5161, 0.7581], ["In", 0.0218, 0.2185, 0.1909], ["O", 0.9963, 0.2292, 0.8944], ["In", 0.3668, 0.5968, 0.6741], ["In", 0.547, 0.2338, 0.3056], ["O", 0.5869, 0.4422, 0.9856], ["In", 0.3111, 0.7213, 0.1142], ["O", 0.6512, 0.7176, 0.9053], ["In", 0.2569, 0.8841, 0.852], ["O", 0.4132, 0.1412, 0.9848], ["O", 0.7811, 0.3426, 0.8263], ["O", 0.908, 0.9545, 0.7692], ["O", 0.4762, 0.7498, 0.0541], ["In", 0.0645, 0.5403, 0.615], ["O", 0.4488, 0.09, 0.2713], ["O", 0.9176, 0.089, 0.2657], ["In", 0.516, 0.7366, 0.4527], ["O", 0.4725, 0.3442, 0.4187], ["O", 0.7176, 0.2205, 0.2721], ["O", 0.4941, 0.8597, 0.3189], ["O", 0.2821, 0.3452, 0.9653], ["Zn", 0.569, 0.8195, 0.1767], ["O", 0.131, 0.415, 0.5032], ["O", 0.2723, 0.9639, 0.6869], ["O", 0.2286, 0.7291, 0.2682], ["In", 0.0204, 0.2758, 0.5062], ["O", 0.5227, 0.6422, 0.5979], ["O", 0.9683, 0.4907, 0.315], ["In", 0.505, 0.2311, 0.5659], ["O", 0.8029, 0.7647, 0.6499], ["Zn", 0.2542, 0.6454, 0.4032], ["O", 0.1152, 0.7801, 0.7654], ["Zn", 0.8581, 0.4915, 0.8343], ["O", 0.6032, 0.9557, 0.0764], ["Zn", 0.2116, 0.1285, 0.3907], ["In", 0.7897, 0.1059, 0.4053], ["O", 0.5927, 0.8678, 0.6727], ["O", 0.3195, 0.9105, 0.14], ["O", 0.0652, 0.1534, 0.62], ["O", 0.8628, 0.0564, 0.0126]]}, "structure_after_r2scan": {"lattice_angstrom": [[11.305, 0.086, 0.006], [0.086, 11.958, 0.005], [0.006, 0.005, 11.982]], "sites_fractional": [["In", 0.8046, 0.3893, 0.3198], ["O", 0.711, 0.7447, 0.1712], ["O", 0.2228, 0.6279, 0.5638], ["O", 0.6566, 0.2169, 0.0381], ["Zn", 0.0531, 0.763, 0.0685], ["In", 0.6486, 0.6971, 0.7156], ["O", 0.0436, 0.865, 0.597], ["Zn", 0.9779, 0.6631, 0.3212], ["In", 0.2163, 0.8042, 0.6148], ["In", 0.8036, 0.7011, 0.0272], ["Zn", 0.9667, 0.9587, 0.952], ["O", 0.4435, 0.3223, 0.1854], ["O", 0.9765, 0.5956, 0.7673], ["O", 0.4947, 0.6367, 0.3059], ["Zn", 0.1233, 0.4273, 0.3254], ["In", 0.7836, 0.3937, 0.5944], ["In", 0.9782, 0.4943, 0.1203], ["O", 0.4499, 0.1004, 0.6762], ["In", 0.453, 0.4778, 0.2592], ["Zn", 0.042, 0.2583, 0.7447], ["O", 0.4431, 0.9377, 0.8666], ["Zn", 0.2636, 0.1188, 0.6485], ["O", 0.9355, 0.8277, 0.3448], ["O", 0.4872, 0.2835, 0.8387], ["O", 0.686, 0.0863, 0.8055], ["Zn", 0.0116, 0.9607, 0.2784], ["O", 0.7518, 0.4923, 0.4584], ["Zn", 0.1667, 0.9835, 0.0948], ["O", 0.1211, 0.382, 0.1682], ["O", 0.7271, 0.5273, 0.7262], ["Zn", 0.5491, 0.003, 0.3735], ["O", 0.4644, 0.53, 0.8172], ["O", 0.2076, 0.749, 0.9867], ["In", 0.313, 0.3797, 0.4837], ["O", 0.3185, 0.2016, 0.506], ["O", 0.361, 0.7585, 0.738], ["O", 0.1659, 0.9989, 0.3497], ["O", 0.6494, 0.3031, 0.6566], ["O", 0.1193, 0.248, 0.3509], ["In", 0.1832, 0.1779, 0.9401], ["Zn", 0.9219, 0.8202, 0.5029], ["O", 0.9749, 0.6454, 0.4939], ["O", 0.7072, 0.9888, 0.2945], ["Zn", 0.558, 0.8556, 0.9503], ["In", 0.5062, 0.1059, 0.841], ["In", 0.5034, 0.5994, 0.9713], ["Zn", 0.8024, 0.6363, 0.5073], ["In", 0.7321, 0.3835, 0.0592], ["In", 0.136, 0.6214, 0.8672], ["Zn", 0.6703, 0.6192, 0.2785], ["O", 0.7031, 0.7275, 0.4039], ["O", 0.6721, 0.4702, 0.2186], ["O", 0.3979, 0.4001, 0.6353], ["O", 0.9518, 0.6685, 0.154], ["In", 0.7402, 0.0896, 0.1473], ["O", 0.1077, 0.5337, 0.0052], ["O", 0.2188, 0.2269, 0.7713], ["In", 0.4241, 0.0364, 0.1203], ["In", 0.9481, 0.7835, 0.7545], ["O", 0.3701, 0.5469, 0.1008], ["O", 0.2858, 0.4917, 0.3471], ["O", 0.8377, 0.0088, 0.5396], ["O", 0.1477, 0.9959, 0.9269], ["In", 0.7387, 0.9711, 0.6833], ["In", 0.8119, 0.1783, 0.8974], ["O", 0.9602, 0.3765, 0.6537], ["In", 0.6114, 0.4057, 0.7996], ["In", 0.4682, 0.2963, 0.0176], ["O", 0.8833, 0.3374, 0.1533], ["O", 0.3377, 0.7965, 0.4758], ["O", 0.0234, 0.9105, 0.1227], ["O", 0.8327, 0.5302, 0.9997], ["Zn", 0.993, 0.0141, 0.6359], ["O", 0.1662, 0.1438, 0.1103], ["Zn", 0.7741, 0.8388, 0.2977], ["O", 0.8531, 0.2759, 0.4573], ["In", 0.3217, 0.3698, 0.7943], ["In", 0.2941, 0.8811, 0.3278], ["O", 0.5968, 0.1286, 0.4583], ["Zn", 0.4397, 0.918, 0.6919], ["Zn", 0.2367, 0.4453, 0.071], ["O", 0.9288, 0.7886, 0.9363], ["O", 0.2146, 0.5111, 0.7534], ["In", 0.0311, 0.2241, 0.1948], ["O", 0.9985, 0.2117, 0.8885], ["In", 0.3739, 0.592, 0.6748], ["In", 0.5313, 0.2329, 0.311], ["O", 0.5774, 0.4426, 0.9875], ["In", 0.3092, 0.7138, 0.1275], ["O", 0.6495, 0.7195, 0.8991], ["In", 0.2609, 0.8741, 0.8558], ["O", 0.3938, 0.1339, 0.9853], ["O", 0.779, 0.3501, 0.875], ["O", 0.9039, 0.9593, 0.7715], ["O", 0.4754, 0.7487, 0.0559], ["In", 0.0655, 0.5366, 0.6156], ["O", 0.4162, 0.0947, 0.2855], ["O", 0.9175, 0.1009, 0.2661], ["In", 0.5189, 0.7362, 0.4506], ["O", 0.4878, 0.3607, 0.4177], ["O", 0.7091, 0.2253, 0.274], ["O", 0.4899, 0.8659, 0.3236], ["O", 0.2876, 0.3376, 0.964], ["Zn", 0.5618, 0.8254, 0.18], ["O", 0.1317, 0.4149, 0.5025], ["O", 0.2676, 0.9591, 0.6853], ["O", 0.2127, 0.7269, 0.2753], ["In", 0.031, 0.2698, 0.5027], ["O", 0.5317, 0.6389, 0.5923], ["O", 0.962, 0.4965, 0.3048], ["In", 0.5054, 0.2343, 0.5774], ["O", 0.809, 0.7573, 0.6387], ["Zn", 0.256, 0.6422, 0.4063], ["O", 0.1301, 0.7699, 0.7771], ["Zn", 0.8614, 0.4947, 0.8357], ["O", 0.5888, 0.9622, 0.0842], ["Zn", 0.2496, 0.1363, 0.3697], ["In", 0.7883, 0.1149, 0.4049], ["O", 0.5968, 0.8665, 0.6622], ["O", 0.3103, 0.9049, 0.1492], ["O", 0.0731, 0.1487, 0.617], ["O", 0.8513, 0.0593, 0.0161]]}, "run_times": ["r²SCAN and HSE06 on the channel's crystal in our DFT code (4 atoms): 11 s on 16 vCPUs (Intel Xeon).", "melt, quench and vibrations of the glass with PET-MAD, 6 runs (122 atoms): 1,154 to 4,194 s each on 4 vCPUs (AMD EPYC, Intel Xeon).", "r²SCAN relaxation of the glass in our DFT code, 6 runs (122 atoms): 116 to 1,095 s each on 16 vCPUs (AMD EPYC, Intel Xeon).", "levels of the glass in our DFT code, once with HSE06 and twice with dielectric-dependent PBE0, 6 runs (122 atoms): 378 to 1,961 s each on 16 vCPUs (AMD EPYC, Intel Xeon).", "melt and quench of the insulator on the channel with PET-MAD, 10 runs (308 atoms): 1,093 to 2,309 s each on 16 vCPUs (AMD EPYC, Intel Xeon).", "r²SCAN relaxation of the stack in our DFT code, 10 runs (398 atoms): 388 to 979 s each on 16 vCPUs (AMD EPYC, Intel Xeon)."]}